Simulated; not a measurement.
{"formula": "Sr3O(CO4)", "space_group": "I4/mcm", "property": "point defect", "of": {"defect": "F on O's site", "site": ["O", "4c", 0, 0, 0]}, "method": {"name": "HSE06 supercell at one k-point, with the atoms held where r²SCAN left them after a search in PBEsol, and corrected for its size", "program": "VASP 6.6.1, with our DFT code for the band gap and the permittivities, and pydefect 0.10.1 for the correction"}, "notes": ["Charges from +1 to −1 were calculated, in a supercell of 72 atoms whose images lie 9.6 Å apart. There, at one mean-value k-point, away from Γ, VASP relaxed twelve defect structures with PBEsol, and then, with r²SCAN, the best at each charge that the defect held. A relaxation stops, often at its first step in the second functional, once it is predicted to gain under 4 meV more in the first or 8 meV in the second, and that gain is counted. One that runs out of steps may have up to 50 meV left. The size correction (after Kumagai and Oba) uses a static permittivity of 13.6 to 17.1 by axis. Of two sites it is on the one that is lowest at a charge of +1, by 0.18 eV in PBEsol. Its other charges were started only there, and on another site its levels may differ.", "Only the nearest neighbours are listed, so longer bonds may be left out.", "The remaining notes are on the crystal's structure and ground state.", "The gap in r²SCAN is typically 20 to 30% too narrow, by our tests."], "caution": "Some of these results are doubtful; see the notes after them.", "structure": {"cell": {"a": 6.816, "c": 10.023}, "sites": [["Sr", "4a", 0, 0, 0.25], ["Sr", "8h", 0.1814, 0.6814, 0], ["C", "4b", 0, 0.5, 0.25], ["O", "4c", 0, 0, 0], ["O", "16l", 0.1182, 0.6182, 0.3328]], "relaxed_in": "r²SCAN", "starting_structure": "a guess, made by putting other elements into a known structure and scaling its cell"}, "values": {"host_band_gap_eV": 6.58, "stable_charges": [1, 0], "further_charges_may_be_stable": true, "transition_levels": [{"charges": "+1/0", "above_valence_band_eV": 6.08, "below_conduction_band_eV": 0.5}]}, "ground_state": {"method": "r²SCAN", "program": "our DFT code", "energy_above_hull_meV_per_atom": 71, "magnetic_order": "none"}, "notes_on_the_results": {"notes": ["VASP then ran HSE06 on two of the defect's structures and on the perfect cell, with the atoms held. Those are the states that were stable in r²SCAN or might become so, and the hybrid hasn't tested any other charge. The valence-band top is the perfect cell's highest level, moved by r²SCAN's step from its k-point to the true top, and the gap of 6.6 eV is HSE06's by our DFT code.", "As the Fermi level rises through the gap, the defect's charge goes from +1 to 0. (+1/0) lies 6.08 eV above the valence-band top and 0.50 eV below the conduction-band bottom. No negative state was found to be stable in the gap (but no starting structure put a second electron into the first one's distortion).", "Counting from the valence-band top, the study from r²SCAN's energies, in the same gap, has (+1/0) at 5.80 eV. That study's energy at a charge of 0 isn't plain r²SCAN's, whose self-interaction tends to spread a carrier. The trapped electron's energy is taken from its orbital, as calculated in the same structure without that carrier. Not all of that study's levels are settled.", "At a charge of +1, it has 6 Sr at 2.57 Å and 6 O at 3.02 to 3.12 Å, where O had 6 Sr at 2.50 Å and 6 O at 3.20 Å. At a charge of 0, with one unpaired electron and 79% of the atoms' spin on three Sr, it has 6 Sr at 2.43 to 2.74 Å, where O had 6 Sr at 2.50 Å, and lies 0.3 Å off the site.", "With self-interaction taken out, the study in r²SCAN traps an electron 0.78 eV from the conduction-band bottom, at a charge of 0. Methods can differ by half an eV or more on such a carrier, even on one structure.", "At a charge of −1 the extra electrons spread widely from each of the search's usual starting structures that settled in PBEsol, whose conduction band lies too low. So four distorted starting structures were relaxed again at a k-point where that band lies 0.36 eV higher. None gave a settled structure with those electrons localised in the gap. A DX centre isn't ruled out.", "HSE06 often makes so wide a gap too narrow, by a few tenths of an eV or, in the widest, by over 2 eV, so levels may lie further from one edge or both than is given, and one just inside the true gap may be missed."], "on_the_method": {"known_error": "Twenty donors' levels were 0.13 eV from measured ones on average, but the eight deeper than 0.1 eV were 0.3 off and the worst 1.2."}}, "run_times": {"this_property": ["Our DFT code, r²SCAN single point (18 atoms, 75 k-points): 6 s on 4 vCPUs (Intel Xeon).", "Our DFT code, HSE06 single point with band energies (18 atoms, 3×3×3 k-mesh, bands at 2 k-points): 27 s on 16 vCPUs (AMD EPYC).", "Our DFT code, r²SCAN single point with band energies (18 atoms, 75 k-points, bands at 4 k-points): 13 s on 4 vCPUs (Intel Xeon).", "Our DFT code, r²SCAN DFPT Γ-point phonons, permittivity and Born charges with their ground state (18 atoms, 75 k-points, further k-points of its own for the field's response): 41 s on 16 vCPUs (Intel Xeon).", "pydefect, finite-size charge corrections, 19 runs: 2 to 6 s each on 4 vCPUs (AMD EPYC), summing to 61 s.", "Its runs, timed or not, include those on the perfect crystal, and the semilocal search for the defect's structures."]}}